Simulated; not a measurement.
{"formula": "Cs8Au3Br4F", "space_group": "R-3m", "property": "relaxed structure and formation energy", "method": {"name": "r²SCAN+rVV10", "program": "our DFT code"}, "notes": ["The values with spin–orbit coupling rest on a further run, with no atom moved. All the others leave it out. In our tests on six compounds, our DFT code and VASP differed by 0.01 eV per atom on average in the coupling's effect on the formation energy.", "The hull is built from a list of measured and predicted phases of these elements, in the same method. Most of those were relaxed by a learned potential and then loosely by DFT, which in a few left the potential's cell as it was.", "In our tests the cohesive energies of 22 transition metals missed by 0.4 eV per atom on average, and a compound carries its elements' errors in proportion.", "A label such as Cs1 counts that element's sites, in the structure's order.", "The formation energy is relative to bcc Cs, fcc Au, solid Br₂ and F₂ molecules.", "Our list of phases has no other structure of this formula, so none was compared.", "In our tests on compounds of Rh, Ir, Pd, Pt or Au with oxygen or a halogen, the gap in r²SCAN+rVV10 was typically 30 to 50% narrower than HSE06's, which may itself be too wide."], "caution": "Some of these results are doubtful; see the notes after them.", "structure": {"cell": {"a": 9.94, "c": 24.48}, "sites": [["Cs", "6c", 0, 0, 0.2494], ["Cs", "18h", 0.1542, 0.8458, 0.5765], ["Au", "9d", 0.5, 0, 0.5], ["Br", "3a", 0, 0, 0], ["Br", "9e", 0.5, 0, 0], ["F", "3b", 0, 0, 0.5]], "relaxed_in": "r²SCAN+rVV10", "before_relaxation": {"source": "a calculated one from the Alexandria database", "space_group": "C2/m", "cell": {"a": 17.856, "b": 10.256, "c": 10.257, "beta": 124.85}, "sites": [["Cs", "4i", 0.2468, 0, 0.746], ["Cs", "4i", 0.251, 0, 0.2525], ["Cs", "8j", 0.0007, 0.2748, 0.2269], ["Au", "2a", 0, 0, 0], ["Au", "4e", 0.25, 0.25, 0], ["Br", "2c", 0, 0, 0.5], ["Br", "2d", 0, 0.5, 0.5], ["Br", "4f", 0.25, 0.25, 0.5], ["F", "2b", 0, 0.5, 0]]}}, "values": {"formation_energy_eV_per_atom": -1.418, "energy_above_hull_meV_per_atom": 97, "cohesive_energy_eV_per_atom": 2.95, "band_gap_eV": 3.29, "density_g_per_cm3": 4.74, "volume_Å3_per_atom": 43.63, "magnetic_order": "none", "formation_energy_with_spin_orbit_eV_per_atom": -1.393, "band_gap_with_spin_orbit_eV": 3.23, "dimensions_of_bonding": 3, "is_polar": false, "nearest_neighbours_Å": {"Cs–F": 3.25, "Cs–Au": 3.51, "Cs–Br": 3.53}, "neighbours": {"Cs1": "3 Au at 3.51 Å and 3 Br at 3.53 Å", "Cs2": "1 F at 3.25 Å, 2 Au at 3.52 Å and 3 Br (2 at 3.54 and 1 at 3.79 Å) [CsFBr₃, with angles of 85, 89, 94 and 180°]", "Au": "6 Cs (2 at 3.51 and 4 at 3.52 Å) [octahedron, angles 81 to 99°]", "Br1": "6 Cs at 3.79 Å [BrCs₆ octahedron]", "Br2": "6 Cs (2 at 3.53 and 4 at 3.54 Å) [BrCs₆ octahedron, angles 81 to 99°]", "F": "6 Cs at 3.25 Å [FCs₆ octahedron]"}, "lowest_mixture_of_other_formulas": [{"formula": "CsBr", "space_group": "Pm-3m", "share_of_atoms": 0.5, "formation_energy_eV_per_atom": -2.06, "structure_is_from": "the Materials Project"}, {"formula": "CsAu", "space_group": "Cmcm", "share_of_atoms": 0.375, "formation_energy_eV_per_atom": -0.321, "structure_is_from": "Alexandria"}, {"formula": "CsF", "space_group": "Fm-3m", "share_of_atoms": 0.125, "formation_energy_eV_per_atom": -2.919, "structure_is_from": "the Materials Project"}], "energy_above_that_mixture_meV_per_atom": 97}, "notes_on_the_results": {"notes": ["DFT reaches this structure both by itself and after a learned potential has taken the relaxation's first steps. No distortion of lower symmetry was looked for, except any that an order of spins or orbitals brings, so the crystal may be unstable against one.", "The crystal's relaxation began in space group C2/m with 16 atoms in the primitive cell, and ended within 0.03 Å of the higher symmetry of space group R-3m.", "The CsAu in the mixture lies 4 meV per atom below a measured form, which is in space group Pm-3m (COD 1517937).", "No moments survive from a start with parallel spins.", "Whether the band gap is direct is left open, since the calculated cell is nearly 4 copies of a smaller one, whose bands it folds together."], "on_the_method": {"known_error": "On compounds with a large volume per atom in our tests, it missed measured formation enthalpies by 0.06 eV per atom and volumes by 1.7% on average. Its competing phases and elements may have used any of our builds. Put on one zero, their energies agreed within 0.13 meV per atom in nine of ten, but about one magnetic run in fifty ended in another state."}}, "run_times": {"relaxation_and_ground_state": ["The learned potential PET-MAD, first guess at the structure, which DFT may not use (16 atoms): 19 s on 4 vCPUs (AMD EPYC).", "Our DFT code, r²SCAN+rVV10 single point, 2 runs (16 atoms, 16 k-points, spin-polarised): 11 to 14 s each on 16 vCPUs.", "Our DFT code, r²SCAN+rVV10 single point (16 atoms, 2×2×2 k-mesh): 19 s on 4 vCPUs (Intel Xeon).", "Our DFT code, r²SCAN+rVV10 relaxation, 3 runs (16 atoms): from 16 s (2×2×2 k-mesh, 6 steps) to 21 s (4×4×4 k-mesh, 2 steps) on 16 vCPUs (Intel Xeon), summing to 56 s.", "Our DFT code, r²SCAN+rVV10 single point with band energies, 2 runs (16 atoms, 16 k-points): 12 s (bands at 15 k-points) and 19 s (bands at 50 k-points) on 16 vCPUs (Intel Xeon).", "Our DFT code, r²SCAN+rVV10+SOC single point with band energies (16 atoms, 2×2×2 k-mesh, bands at 9 k-points): 38 s on 16 vCPUs (Intel Xeon).", "Together these used 43 vCPU-minutes."]}}